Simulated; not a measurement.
{"fragment": "Al(C2H5)", "formula": "AlC2H5", "covered_by": "C*, 15 in the cell, or 10.7 a nm²", "face": "Al₃Ti(110)", "about": "Part of a network of reactions for the thermal atomic layer deposition of Al3Ti on itself. The slab was cut from the crystal at rev-vdW-DF2's lattice (a = 3.833, c = 8.610 Å), and is 8.1 Å thick, with its lowest 57% of atoms held and Al outermost. In rev-vdW-DF2 it had the lowest surface energy of 23 endings of 9 low-index faces that aren't polar, each in its smallest cell, at chemical potentials midway between those of the film's equilibria with its two neighbouring solids. In rev-vdW-DF2's tests of this slab with Cl, CO and an adatom, a finer k-mesh than the energies' moved an energy of adsorption by up to 0.03 eV (1.9%), a wider cell (where the site was the same) by 0.007 eV (0.5%), and more held layers by 0.07 eV (4.5%), where the percentages are of those energies' mean size.", "method": "Plane-wave PAW DFT in our DFT code. rev-vdW-DF2 made the structures and vibrations, from starts that learned potentials proposed, and r²SCAN+rVV10, optB88-vdW and RPBE are single points on those structures. optB88-vdW is close kin to rev-vdW-DF2, so their agreement shows little. RPBE has no dispersion, so it binds large fragments too weakly, to the slab and to each other. A star marks what is adsorbed. Energies are electronic, with no zero-point energy unless they say so. PET-MAD ran with D3 dispersion. The slab is Al66Ti18, with its lowest 48 atoms held, in a cell of 1.40 nm² by 27.5 Å, with a dipole correction. Its k-mesh is 2×2 shifted for structures and 3×3 shifted for energies, which are extrapolated from a Gaussian smearing of 0.2 eV. Each energy had a search for lower electronic states. rev-vdW-DF2's also tested for a magnet, and the other methods have spin only where it found one. In a bond or a structure the slab's atoms are marked (s) and the layer's (l), and z is from the slab's highest atom under the layer alone. Atoms count as bonded within 1.22 times the sum of their covalent radii plus 0.1 Å, and hollows of different stacking aren't told apart. Wavenumbers are with the slab held still, so by the reduced mass the stretch of a bond to one of its atoms is too low, by up to about half where that atom is much the lighter. The layer is held still too, so the stretch of a heavy atom's bond to one of its light atoms can be several times too low. The layer's copies are spectators, and whatever the equation names is added to them. Every structure has that same count, which stay whole on the slab but are arranged anew, and its energy is taken against the layer alone, as its own search arranged it, which needn't be the lowest way. What is added can squeeze the spectators into the rest of a small cell, which can cost more than on a wide face at this coverage. Only a metal atom that is added, bare or in a complex, may bond to spectators, and not if one of its ligands is their like. Any other bond to one counts as another species, and so as another step. Whether such a layer would form, or last at a process's temperature, isn't tested here.", "the_layer_alone_in_rev-vdW-DF2": {"copies_by_their_bonds": {"C to 4 Al and 1 Ti": 6, "C to 3 Al and 1 Ti": 4, "C to 4 Al and 2 Ti": 3, "C to 5 Al and 1 Ti": 2}, "copies_under_a_slab_atom": 9, "it_rebuilds_the_face": "It moves atoms of the slab by up to about 1.7 Å."}, "known_errors": ["Against 9 binding energies of H, O and small molecules on Ru, Rh and Ir, derived from measurements, the mean absolute error was 0.33 eV (29% of the mean size) in rev-vdW-DF2, 0.49 (43%) in r²SCAN+rVV10, 0.33 (29%) in optB88-vdW and 0.29 (25%) in RPBE. In rev-vdW-DF2, all of them were too strong. RPBE's error is mostly that of NH₃ and two alkanes, which it binds too weakly or not at all. In rev-vdW-DF2, 7 differences between them of over 0.2 eV (0.61 on average) were 25% off, and 100% had the right sign. So rev-vdW-DF2 missed our pass mark (0.2 eV and 25%, with differences under 50% off and 85% right in sign). Trends between faces are barely tested. No measured case had a halogen, a precursor or a large ligand, or was on Mo or a compound.", "In all 26 whole reactions that were checked against tabulated enthalpies (of metal halides, carbonyls and RuO₄), all four methods put the way from the gaseous precursor to the film too far uphill, by a mean 1.6 to 1.9 eV a molecule (47% to 57% of the mean size). Their spread doesn't show this error, and how it's shared among the steps is unknown.", "That check is of clean faces. Among spectators only two values were checked, water's binding among O on Ru and CO's barrier to burning among O on Rh (with 0.44 of a layer, against the measured 0.5), and the mean absolute error was 0.18 eV (20% of the mean size) in rev-vdW-DF2, 0.33 (37%) in r²SCAN+rVV10, 0.18 (21%) in optB88-vdW and 0.27 (30%) in RPBE. These are too few for a pass.", "A lower arrangement may exist. A fragment that is no step's reactant has seldom had such a start.", "Of 161 random states and tops on covered faces, a search twice as long from another seed found one lower by over 0.1 eV for 29 (18%), by 1.12 eV at most, and only a higher one for 25. It found one for 1 of the 2 that had none.", "In 14 random cases with no spin in the narrower cells, VASP's r²SCAN+rVV10 gave the saddles' heights over their two ends within 0.008 eV of this program's on average (1.0% of their mean size), and 0.04 eV at worst."], "search": "The learned potential PET-MAD relaxed 124 starts, and then 64 changes to the lowest. Some were set aside, as two spectators came within bonding distance (76 starts); it broke up (6 starts). Another learned potential relaxed the lowest again. DFT relaxed 5 of the proposed structures.", "reaction": "Al(solid) + 2 CH4(g) → Al(C2H5)* + 1.5 H2(g)", "its_energy_eV": {"covered": {"rev-vdW-DF2": -0.29, "r²SCAN+rVV10": -0.24, "optB88-vdW": -0.62, "RPBE": 0.03, "range": "0.65 eV, 220% of their mean size (0.38 eV without RPBE)", "signs": "too near zero to tell"}, "clean": {"rev-vdW-DF2": 0.74, "r²SCAN+rVV10": 0.84, "optB88-vdW": 0.67, "RPBE": 1.18}}, "rise_from_the_clean_face_eV": {"rev-vdW-DF2": -1.03, "r²SCAN+rVV10": -1.08, "optB88-vdW": -1.28, "RPBE": -1.15, "range": "0.25 eV, 22% of their mean size (0.25 eV without RPBE)", "signs": "agree"}, "in_rev-vdW-DF2": {"bonded": "Al to 3 Al and 1 Ti; Al to a spectator's C (×3)", "bonded_on_the_clean_face": "Al to 4 Al and 1 Ti", "bonds_to_the_slab_Å": {"Al1–Al(s)": [2.59, 2.85, 3.1], "Al1–Ti(s)": [2.76]}, "own_bonds_Å": {"Al1–C2": 1.97, "C2–H3": 1.1, "C2–H4": 1.11, "C2–C5": 1.54, "C5–H6": 1.1, "C5–H7": 1.1, "C5–H8": 1.1}, "bader_charge_e": "not given, as its basins were doubtful", "work_function_eV": {"the_layer_alone": 4.18, "with_it": 4.21}, "wavenumbers_cm-1": "36 65 94 177 214 263 282 370 597 614 899 932 981 1168 1212 1360 1390 1442 1455 2904 2914 2941 2971 2978", "to_the_nearest_spectators_Å": ["Al1–C(l) 2.04", "Al1–C(l) 2.10", "Al1–C(l) 2.14"], "structure_Å": "Al1 0.00 0.00 0.77; C2 -0.01 -0.14 2.73; H3 0.28 -1.16 3.03; H4 -1.05 -0.01 3.08; C5 0.90 0.88 3.43; H6 1.95 0.77 3.12; H7 0.61 1.92 3.18; H8 0.88 0.79 4.53; Ti(s) -1.68 0.60 -1.34; Al(s) 0.58 -1.02 -1.83; Al(s) 0.06 -3.00 -0.01; Al(s) 1.33 1.88 -0.42; C(l) -0.94 -1.29 -0.50; C(l) 1.75 -0.06 -0.39; C(l) -0.65 1.86 -0.07"}, "doubts": ["Some of these results are doubtful; see the notes after them."], "notes_on_the_results": {"doubts": ["Al(C2H5)*, with the layer, moves an atom of the slab by about 2.15 Å, so it doesn't simply lie on the face as that was cut."]}, "run_times": ["a search for a fragment's layers with the learned potential PET-MAD (108 atoms): 3,898 s on 16 vCPUs (AMD EPYC).", "anneals by molecular dynamics, and relaxations with a learned potential, and not DFT (99 atoms): 114 s on one shared H100.", "relaxations with a learned potential, and not DFT, 2 runs (99 to 107 atoms): 1 to 2 s each on one shared H100.", "rev-vdW-DF2 relaxation of a slab in our DFT code, 10 runs (99 to 107 atoms): 74 to 374 s each on 16 vCPUs (AMD EPYC, Intel Xeon).", "rev-vdW-DF2 single point on a slab in our DFT code, with a search for lower electronic states, 4 runs (99 to 107 atoms): 62 to 244 s each on 16 vCPUs (AMD EPYC, Intel Xeon).", "a search for a fragment's poses with the learned potential PET-MAD (92 atoms): 534 s on 16 vCPUs (Intel Xeon).", "a search for a fragment's poses among spectators with the learned potential PET-MAD (107 atoms): 1,607 s on 16 vCPUs (Intel Xeon).", "r²SCAN+rVV10 single point on a slab in our DFT code, with a search for lower electronic states, 2 runs (99 to 107 atoms): 130 to 251 s each on 16 vCPUs (AMD EPYC, Intel Xeon).", "optB88-vdW single point on a slab in our DFT code, with a search for lower electronic states, 2 runs (99 to 107 atoms): 67 to 93 s each on 16 vCPUs (AMD EPYC, Intel Xeon).", "RPBE single point on a slab in our DFT code, with a search for lower electronic states, 2 runs (99 to 107 atoms): 50 to 79 s each on 16 vCPUs (Intel Xeon).", "rev-vdW-DF2 force constants of an adsorbate by finite differences in our DFT code, 2 runs (107 atoms): 919 to 1,390 s each on 16 vCPUs (Intel Xeon)."]}